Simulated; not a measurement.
{"formula": "AuO", "space_group": "P2_1/c", "property": "spin–orbit splittings at the band edges", "method": {"name": "r²SCAN with spin–orbit coupling", "program": "dft", "known_error": "In our tests on 11 semiconductors with no atom heavier than tellurium, r²SCAN's split-off energies were typically 5% under the measured ones (in Carrier and Wei, arXiv:cond-mat/0403409), while its gaps are usually too narrow, and its spin splittings have had only one test against measurement (Sakano et al., arXiv:1205.3005)."}, "notes": ["The bands, and so the gap, were made self-consistent with spin–orbit coupling, with no atom moved.", "The crystal has an inversion, which with time reversal keeps every level twofold, so no band's spins are split.", "Coordinates of k are in the reciprocal axes of the conventional cell."], "caution": "The crystal's structure or ground state is in some doubt; see the notes after the results.", "structure": {"cell": {"a": 3.267, "b": 6.794, "c": 5.356, "beta": 102.6}, "sites": [["Au", "4e", 0.0267, 0.0708, 0.2834], ["O", "4e", 0.18, 0.1671, 0.933]], "relaxed_in": "r²SCAN+rVV10", "starting_structure": "a calculated one from the Open Quantum Materials Database"}, "values": {"r²SCAN_gap_without_the_coupling_eV": 0.63, "r²SCAN_gap_with_the_coupling_eV": 0.62, "valence_top_at": "zone-boundary point k = (0.5, 0, 0)", "conduction_bottom_at": "zone-boundary point k = (0.5, 0, 0)", "valence_spin_splitting_meV": 0, "valence_spin_splitting_coefficient_α_eV_Å": 0, "conduction_spin_splitting_meV": 0, "conduction_spin_splitting_coefficient_α_eV_Å": 0}, "ground_state": {"method": "r²SCAN+rVV10", "program": "dft", "energy_above_hull_meV_per_atom": 74, "magnetic_order": "none"}, "notes_on_the_results": {"notes": ["Without the coupling, neither edge is a threefold level that lies clear of the other bands, so no split-off energy is given.", "The remaining notes are on the crystal's structure and ground state.", "Another structure of this formula, one built by analogy with a form of AgO, in space group P2_1/c too but with its atoms arranged differently, lies 51 meV per atom below the crystal.", "In our tests on compounds of Rh, Ir, Pd, Pt or Au with oxygen or a halogen, so narrow a gap in r²SCAN+rVV10 was typically 45 to 65% narrower than HSE06's, which may itself be too wide."]}, "run_times": {"this_property": ["r²SCAN single point, 2 runs (8 atoms): 13 s (84 k-points) and 20 s (324 k-points) on 4 vCPUs (Intel Xeon).", "r²SCAN single point with band energies (8 atoms, 216 k-points, bands at 312 k-points): 7 s on 16 vCPUs (Intel Xeon).", "r²SCAN single point with band energies (8 atoms, 216 k-points, bands at 5 k-points): 10 s on 4 vCPUs (Intel Xeon).", "r²SCAN+SOC single point with band energies (8 atoms, 128 k-points, with a search for the band edges over many further k-points): 18 s on 16 vCPUs (Intel Xeon).", "Together these used 9.5 vCPU-minutes."]}}